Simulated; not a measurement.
{"subject": "Diffusion of one Zr adatom on Ru(10-10)", "series": ["Adatoms on Ru(10-10), in which the adatom changes", "Zr adatoms on metals' hcp (10-10) faces, in which the substrate's metal changes"], "substrate": "The cell has Ru₆₄ and one adatom, in 10.76 × 8.49 Å at 90°, and is 23.3 Å high. It was cut from the hcp crystal (a = 2.691 Å in PBEsol, and r²SCAN+rVV10's c/a of 1.577), with close-packed rows along x, and its lowest 24 atoms are held. The clean slab was relaxed in each semilocal method, also from one random shake, which found nothing lower by over 0.02 eV. No other reconstruction was tried, whatever the real face does.", "method": {"PBEsol": "Plane-wave PAW in the DFT code, with a cutoff of 420 eV (the middle of a smooth one), 3 × 4 k-points shifted off Γ, Gaussian smearing of 0.15 eV extrapolated to zero, and a dipole correction. Sites and saddles were run without spin, unless a test of each found a lower magnetic state. Each site and saddle is converged to 0.03 eV/Å on DFT's own forces, and each saddle's DFT curvature along its path is negative or nearly zero, unless a doubt says otherwise. Forces had an SCF tolerance of 1e-6 eV an atom, which is looser than the default. Each energy had the default, and the program's search for lower electronic states. In a magnetic slab that search keeps the order of the slab's moments.", "r²SCAN+rVV10": "Converged in the same way at its own lattice constant (+0.2%), with a cutoff of 450 eV. Its points began at PBEsol's, and it had no search of its own for other sites or paths.", "RPBE": "Converged in the same way at its own lattice constant (+1.6%), with a cutoff of 420 eV. Its points began at PBEsol's, and it had no search of its own for other sites or paths.", "search": "The learned potential PET-MAD-S v1.6.0 and then PET-OMAD-S v1.0.0, corrected to this case's 31 PBEsol points, proposed the structures. From 10 unlike places it found 3 sites and traced 2 paths between sites, and 5 exchanges with one surface atom, of which DFT followed the lowest if it came within about 0.6 eV of the hops. Every energy here is DFT's, but which sites a saddle joins, and the stability of each point in other directions, rest on that corrected potential. An exchange that DFT didn't follow can still end far below the adatom's lowest site.", "left_out": "The energies have no zero-point or thermal part, and no spin–orbit coupling. The cell is neutral, and the surface has no defects but those named."}, "known_errors": ["Against 87 measured barriers on flat faces, mostly of metals, r²SCAN+rVV10's median error is 26% (0.08 eV), more often too high than too low, which misses our mark of 20%. Between cases that share an adatom or a substrate and differ by over 0.1 eV, it has the right order in 169 of 186 pairs, with a mean error of 47% of the mean difference. The measurements have errors too, and those of different laboratories sometimes differ severalfold. On the 67 that all three have, the median errors are 25% in r²SCAN+rVV10, 26% in PBEsol and 19% in RPBE.", "Against 26 measured adsorption energies of metal atoms, nearly all on metals, r²SCAN+rVV10's median error is 26% (0.53 eV; always guessing the measured median gives 15%), and it binds too strongly in 21. That misses our mark of 10%.", "A harder search from other starts, begun on another potential, was made for 24 random cases of this sort. It changed none of 31 barriers by over 0.03 eV, and 2 more had a value in only one of the searches. Rearranged structures are only met by chance, and it met one over 0.1 eV below the usual search's lowest in 1 of those cases. In one its lowest site was 1.6 eV (20%) higher.", "In 15 random cases on flat metals, two more layers with a finer k-mesh and more vacuum changed barriers by a mean of 0.01 eV (2% of their mean size) and at most 0.03 eV, and adsorption energies by a mean of 0.04 eV (1% or less of their mean size) and at most 0.14 eV. In 1 case the larger cell gave no barrier. In one more the two cells' lowest sites were unlike structures, 2.8 eV apart.", "In 11 random cases on flat metals, a wider cell changed barriers by a mean of 0.01 eV (3% of their mean size) and at most 0.07 eV, and adsorption energies by a mean of 0.04 eV (1% of their mean size) and at most 0.11 eV. In one more the two cells' lowest sites were unlike structures, 1.1 eV apart."], "meanings": "An adsorption energy is from the clean slab and the free atom, and is negative where the atom binds. A barrier for hopping is the highest saddle on the lowest route that was found from the adatom's lowest site to a copy of it, less that site's energy. A structure counts as rearranged, and not as a site, if an atom of the slab has left its place, or if the adatom lies over 2 Å below where it would touch the slab from above (by covalent radii).", "doubts": ["Some of these results are doubtful; see the notes after them."], "energies_eV": {"barrier for hopping, in the easiest direction": {"PBEsol": 0.058, "r²SCAN+rVV10": 0.08, "RPBE": 0.059}, "barrier for hopping, in any other direction": {"PBEsol": 1.222, "r²SCAN+rVV10": 1.276, "RPBE": 1.073}, "adsorption energy": {"PBEsol": -8.152, "r²SCAN+rVV10": -7.4, "RPBE": -6.848}}, "agreement_between_methods": ["The barrier for hopping spans 0.022 eV among these 3 methods, or 34% of their mean size.", "The adsorption energy spans 1.304 eV among these 3 methods, or 17% of their mean size.", "They agree on the sign of each energy that more than one of them gives."], "rates_per_second": {"about": "At 25, 100, 250 and 400 °C, for crossing one copy of that saddle from the site that its barrier counts from, by transition-state theory with no tunnelling or recrossing. Every method takes PBEsol's prefactors, which treat the adatom alone, on a held slab, as a quantum harmonic oscillator. The prefactors haven't been checked against measurements, and an error of 0.1 eV in a barrier changes a rate 49-fold at 25 °C and 5.6-fold at 400 °C.", "hopping, in the easiest direction": {"prefactor": "1.2e12, 1.2e12, 1.2e12, 1.2e12 (from vibrations of 1.4, 1.8 and 7.0 THz at the site, and 2.2 and 6.7 THz across the saddle)", "note": "The barrier is under 3 kT from 25 °C in PBEsol and RPBE, and from 100 °C in r²SCAN+rVV10. The motion is then no longer by separate hops, and the rate is only a scale.", "PBEsol": "1.2e11, 1.9e11, 3.2e11, 4.3e11", "r²SCAN+rVV10": "5.2e10, 9.7e10, 2.0e11, 2.9e11", "RPBE": "1.2e11, 1.9e11, 3.1e11, 4.2e11", "fastest_over_slowest": "2.4, 2, 1.6, 1.5"}, "hopping, in any other direction": {"prefactor": "8.0e11, 8.0e11, 8.0e11, 8.0e11 (from vibrations of 1.4, 1.8 and 7.0 THz at the site, and 3.2 and 6.7 THz across the saddle)", "PBEsol": "1.8e-9, 2.5e-5, 1.3e0, 5.7e2", "r²SCAN+rVV10": "2.2e-10, 4.7e-6, 4.1e-1, 2.2e2", "RPBE": "5.8e-7, 2.6e-3, 3.7e1, 7.4e3", "fastest_over_slowest": "2.7e3, 5.5e2, 90, 33"}}, "routes_in_PBEsol": {"barrier for hopping, in the easiest direction": "The route runs along the close-packed rows. On the corrected potential the route has 2 moves, of 1.3 and 1.4 Å, and advances by (2.7, 0.0) Å.", "barrier for hopping, in any other direction": "The route runs across the close-packed rows. On the corrected potential the route has 2 moves, of 2.2 and 2.1 Å, and advances by (0.0, -4.2) Å."}, "sites_and_saddles_in_PBEsol": {"lowest site": {"place": "a hollow of the trough", "nearest_neighbours_A": "1 Ru at 2.34", "height_over_the_clean_slab's_outermost_atom_A": 1.53, "most_displaced_atom_of_the_slab": "Ru, by 0.16 Å", "adatom's_Bader_charge_e": 1.18, "adatom's_Hirshfeld_moment_muB": 0.0, "change_in_the_work_function_eV": -0.82, "atoms_around_the_adatom_A": "Zr 0.00 0.00 0.00; Ru 0.02 0.00 -2.34; Ru -1.30 -2.10 -1.49; Ru -1.30 2.11 -1.48; Ru 1.34 -2.10 -1.49; Ru 1.35 2.11 -1.48; Ru -2.68 0.00 -2.16; Ru 2.72 0.00 -2.16"}, "saddle of the hop in the easiest direction": {"energy_over_the_lowest_site_eV": 0.058, "place": "0.7 Å from a long bridge, in the trough", "nearest_neighbours_A": "1 Ru at 2.40, 2 Ru at 2.67", "height_over_the_clean_slab's_outermost_atom_A": 1.54, "most_displaced_atom_of_the_slab": "Ru, by 0.10 Å", "adatom's_Bader_charge_e": 1.18, "adatom's_Hirshfeld_moment_muB": 0.0, "change_in_the_work_function_eV": -0.85, "adatom's_rough_share_of_the_motion_along_the_path": 0.96, "atoms_around_the_adatom_A": "Zr 0.00 0.00 0.00; Ru -0.72 0.00 -2.29; Ru 0.66 -2.11 -1.50; Ru 0.66 2.11 -1.50; Ru 2.04 0.00 -2.17; Ru -2.01 -2.13 -1.49; Ru -2.01 2.14 -1.49; Ru -3.36 0.00 -2.17"}, "saddle of the hop in another direction": {"energy_over_the_lowest_site_eV": 1.222, "place": "a short bridge, on a row", "nearest_neighbours_A": "2 Ru at 2.33", "height_over_the_clean_slab's_outermost_atom_A": 1.88, "most_displaced_atom_of_the_slab": "Ru, by 0.08 Å", "adatom's_Bader_charge_e": 1.02, "adatom's_Hirshfeld_moment_muB": 0.0, "change_in_the_work_function_eV": -1.05, "adatom's_rough_share_of_the_motion_along_the_path": 0.98, "atoms_around_the_adatom_A": "Zr 0.00 0.00 0.00; Ru 1.42 0.01 -1.85; Ru -1.43 0.01 -1.85; Ru 0.00 -2.13 -2.50; Ru 0.00 2.14 -2.50; Ru 0.00 0.01 -4.08"}, "other site 1": {"energy_over_the_lowest_site_eV": 0.002, "place": "a long bridge, in the trough", "nearest_neighbours_A": "1 Ru at 2.57, 1 Ru at 2.58, 2 Ru at 2.61", "height_over_the_clean_slab's_outermost_atom_A": 1.51, "most_displaced_atom_of_the_slab": "Ru, by 0.05 Å", "adatom's_Bader_charge_e": 1.18, "adatom's_Hirshfeld_moment_muB": 0.0, "change_in_the_work_function_eV": -0.85, "atoms_around_the_adatom_A": "Zr 0.00 0.00 0.00; Ru 1.39 0.00 -2.17; Ru -1.40 0.00 -2.17; Ru 0.00 -2.14 -1.49; Ru 0.00 2.15 -1.49; Ru 2.68 -2.15 -1.48; Ru 2.68 2.15 -1.48; Ru -2.69 -2.15 -1.48; Ru -2.69 2.15 -1.48"}}, "clean_surface": {"work_function_eV": {"PBEsol": 4.86, "r²SCAN+rVV10": 4.87, "RPBE": 4.57}, "top_layer's_d_band_centre_from_the_Fermi_level_eV": {"PBEsol": {"Ru": -1.56}}, "largest_Hirshfeld_moment_of_an_atom_muB": {"PBEsol": 0.0, "r²SCAN+rVV10": 0.99, "RPBE": 0.15}}, "free_atom": {"moment_muB": {"PBEsol": 4.0, "r²SCAN+rVV10": 4.0, "RPBE": 2.0}, "note": "Each is that method's lowest state, while the real atom has 2 unpaired electrons (by ASE's table)."}, "notes_on_the_results": {"doubts": ["For the lowest site, other site 1 and clean slab, the program warned in RPBE that it couldn't confirm the electronic state as the lowest.", "The clean slab is magnetic in r²SCAN+rVV10 (up to 0.99 μB on an atom) and RPBE (up to 0.15 μB on an atom), but not in PBEsol. That magnetism may be an error of the functional, which its values then carry."]}, "run_times": ["r²SCAN+rVV10 relaxation of a bulk metal in the DFT code (2 atoms): 12 s on 8 vCPUs (AMD EPYC).", "r²SCAN+rVV10 relaxation of a clean slab (64 atoms): 2,455 s on 16 vCPUs (AMD EPYC).", "PBEsol relaxation of a bulk metal in the DFT code (2 atoms): 8 s on 8 vCPUs (AMD EPYC).", "PBEsol relaxation of a clean slab, 2 runs (64 atoms): 76 to 280 s each on 16 vCPUs (AMD EPYC).", "search for sites and paths on the learned potential PET-MAD-S v1.6.0 (65 atoms): 311 s on 8 vCPUs (AMD EPYC).", "PBEsol single points that steer the search in the DFT code, 4 runs (65 atoms): 13 to 18 s each on one H100.", "search for sites and paths on the learned potential PET-OMAD-S v1.0.0, corrected to the DFT points so far, 4 runs (65 atoms): 96 to 244 s each on 8 vCPUs (AMD EPYC, Intel Xeon).", "PBEsol points that settle a minimum, and its search for lower states, in the DFT code, 4 runs (65 atoms): 35 to 45 s each on one H100.", "PBEsol points that settle a saddle, and its search for lower states, in the DFT code, 2 runs (65 atoms): 37 to 69 s each on one H100.", "PBEsol single point of a clean slab, with the search for lower states, in the DFT code (64 atoms): 304 s on 16 vCPUs (AMD EPYC).", "PBEsol states of a free atom in the DFT code (1 atoms): 100 s on 8 vCPUs (AMD EPYC).", "PBEsol single points for the adatom's vibrations in the DFT code, 3 runs (65 atoms): 19 to 23 s each on one H100.", "r²SCAN+rVV10 single point of a clean slab, with the search for lower states, in the DFT code (64 atoms): 448 s on 16 vCPUs (AMD EPYC).", "r²SCAN+rVV10 states of a free atom in the DFT code (1 atoms): 291 s on 8 vCPUs (AMD EPYC).", "r²SCAN+rVV10 points that settle a saddle, and its search for lower states, in the DFT code, 2 runs (65 atoms): 56 to 106 s each on one H100.", "r²SCAN+rVV10 points that settle a minimum, and its search for lower states, in the DFT code, 2 runs (65 atoms): 47 to 56 s each on one H100.", "RPBE relaxation of a bulk metal in the DFT code (2 atoms): 8 s on 8 vCPUs (AMD EPYC).", "RPBE relaxation of a clean slab, 2 runs (64 atoms): 275 to 700 s each on 16 vCPUs (AMD EPYC).", "RPBE single point of a clean slab, with the search for lower states, in the DFT code (64 atoms): 971 s on 16 vCPUs (AMD EPYC).", "RPBE states of a free atom in the DFT code (1 atoms): 22 s on 8 vCPUs (AMD EPYC).", "RPBE points that settle a saddle, and its search for lower states, in the DFT code, 2 runs (65 atoms): 63 to 74 s each on one H100.", "RPBE points that settle a minimum, and its search for lower states, in the DFT code, 2 runs (65 atoms): 66 to 86 s each on one H100."]}